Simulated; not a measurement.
{"material": "amorphous Si₃N₄ on Ge", "family": "amorphous insulators on silicon, germanium and other cubic channels", "design": {"channel": "Ge", "host": "Si", "guest": null, "share": 0.3, "nitrogen": 1}, "what": "one periodic stack of amorphous Si₃N₄ and Ge(001), with two interfaces", "formula": "Ge88N108Si73", "method": "A stack is periodic, with two abrupt interfaces on Ge(001), and has no native oxide, interlayer, hydrogen or fixed charge. The insulator has just enough extra anions to take the electrons of the faces' cut bonds. The insulator was melted and quenched between the faces by the learned potential PET-MAD, with every mass set to 25 u, under restraints that keep the channel whole, its back bonds free of anions, the anions apart and the film unpolarised. Then r²SCAN relaxed it for up to about eight steps at one k-point, with the channel's inner planes held, and lined up the two sides by the potentials at their atoms. The insulator's edges are medians over 4 cells of the glass alone, which PET-MAD quenched and r²SCAN relaxed. They are from PBE0 with 1/ε∞ of exact exchange, in one snapshot of PET-MAD's zero-point and 300 K vibrations. The channel's edges are HSE06's at r²SCAN's lattice, with the valence edge raised as spin–orbit coupling raises r²SCAN's. The code is our DFT code, but for the channel's lattice and spin–orbit shift and the glass's ε∞, which are VASP's.", "check_against_measurements": {"summary": "This method failed its check, against internal photoemission from one group on 12 channels and photoemission from seven groups on silicon. Between channels, a change in the insulator's conduction edge over the channel's valence edge was 0.68 eV off (root mean square), where 0.5 was allowed and predicting no change gives 0.70. A change of insulator was 0.69 eV off for electrons, against 0.64, and 0.87 for holes, against 0.92. Without silica, both were about twice as far off as predicting no change. Against internal photoemission, the conduction edges of insulators other than silica lay 0.5 eV too low on silicon, on average, and 0.5 eV too high on germanium. Barriers for holes were 0.7 eV too high on average, and Al₂O₃'s and HfO₂'s on silicon 0.9 to 2.3 eV too high. Nine of the alloy channels weren't compared, SiGe among them. The channel's gap, which the barrier for electrons subtracts, is unchecked, as are the density, the permittivity and the bonds.", "properties": {}}, "caveats": ["The potential feels no long-range field, and it sets where the ions near the interface end up, and so the interface's dipole. Melting eight pairs again in r²SCAN moved their mean barriers by up to 0.7 eV, and the standard errors leave that out.", "A stack has a gap if r²SCAN gives it over 0.3 eV at its one k-point. The others are averaged in, and the mean is unsound if they are the majority.", "By our own rule, a cell is partly crystallised if its cations' strongest Bragg peak is over half a perfect crystal's. Glassy ones have 0.15 to 0.4 of it, and some lie between.", "The hybrid's gaps of these glasses can miss those of real films by about 2 eV either way. Silica's is 9.9 eV against a measured 8.9 (Afanas'ev and Stesmans, 2000)."], "this_stack": {"electron_barrier_ev": null, "hole_barrier_ev": null, "r2scan_gap_at_one_k_point_ev": 0.03}, "mean_of_all_stacks": {"electron_barrier_ev": null, "hole_barrier_ev": null, "percent_with_a_gap": 10.0}, "partly_crystallised": false, "strongest_bragg_peak_of_the_cations": 0.207, "mean_atom_of_the_channel_faces": {"bonds_to_insulator_anions": 1.688, "bonds_to_insulator_cations": 0.188, "bonds_along_the_face": 0.25, "share_with_under_four_bonds": 0.25}, "largest_force_left_ev_angstrom": 0.095, "quench_ps": 13.8, "structure_from_learned_potential": {"lattice_angstrom": [[11.361, 0.0, 0.0], [0.0, 11.361, 0.0], [0.0, 0.0, 32.682]], "sites_fractional": [["Ge", 0.9838, 0.0211, 0.4527], ["Ge", 0.2736, 0.2683, 0.422], ["Ge", 0.0178, 0.4898, 0.4235], ["Ge", 0.1909, 0.7256, 0.4504], ["Ge", 0.5631, 0.0451, 0.4392], ["Ge", 0.712, 0.2145, 0.4287], ["Ge", 0.5452, 0.5371, 0.4444], ["Ge", 0.8066, 0.7819, 0.441], ["Ge", 0.1353, 0.3705, 0.3792], ["Ge", 0.3913, 0.108, 0.3941], ["Ge", 0.1167, 0.8828, 0.4011], ["Ge", 0.3737, 0.6399, 0.4006], ["Ge", 0.6112, 0.3775, 0.3928], ["Ge", 0.8764, 0.1216, 0.3934], ["Ge", 0.6417, 0.8782, 0.3972], ["Ge", 0.8749, 0.6237, 0.3911], ["Ge", 0.9948, 0.244, 0.3464], ["Ge", 0.2489, 0.9929, 0.3519], ["Ge", 0.0015, 0.7559, 0.35], ["Ge", 0.2659, 0.5129, 0.3471], ["Ge", 0.496, 0.2487, 0.3476], ["Ge", 0.7541, 0.9984, 0.3483], ["Ge", 0.5034, 0.7552, 0.352], ["Ge", 0.7442, 0.4982, 0.349], ["Ge", 0.125, 0.125, 0.3042], ["Ge", 0.375, 0.375, 0.3042], ["Ge", 0.125, 0.625, 0.3042], ["Ge", 0.375, 0.875, 0.3042], ["Ge", 0.625, 0.125, 0.3042], ["Ge", 0.875, 0.375, 0.3042], ["Ge", 0.625, 0.625, 0.3042], ["Ge", 0.875, 0.875, 0.3042], ["Ge", 0.0, 0.0, 0.2607], ["Ge", 0.25, 0.25, 0.2607], ["Ge", 0.0, 0.5, 0.2607], ["Ge", 0.25, 0.75, 0.2607], ["Ge", 0.5, 0.0, 0.2607], ["Ge", 0.75, 0.25, 0.2607], ["Ge", 0.5, 0.5, 0.2607], ["Ge", 0.75, 0.75, 0.2607], ["Ge", 0.125, 0.375, 0.2173], ["Ge", 0.375, 0.125, 0.2173], ["Ge", 0.125, 0.875, 0.2173], ["Ge", 0.375, 0.625, 0.2173], ["Ge", 0.625, 0.375, 0.2173], ["Ge", 0.875, 0.125, 0.2173], ["Ge", 0.625, 0.875, 0.2173], ["Ge", 0.875, 0.625, 0.2173], ["Ge", 0.0, 0.25, 0.1738], ["Ge", 0.25, 0.0, 0.1738], ["Ge", 0.0, 0.75, 0.1738], ["Ge", 0.25, 0.5, 0.1738], ["Ge", 0.5, 0.25, 0.1738], ["Ge", 0.75, 0.0, 0.1738], ["Ge", 0.5, 0.75, 0.1738], ["Ge", 0.75, 0.5, 0.1738], ["Ge", 0.125, 0.125, 0.1304], ["Ge", 0.375, 0.375, 0.1304], ["Ge", 0.125, 0.625, 0.1304], ["Ge", 0.375, 0.875, 0.1304], ["Ge", 0.625, 0.125, 0.1304], ["Ge", 0.875, 0.375, 0.1304], ["Ge", 0.625, 0.625, 0.1304], ["Ge", 0.875, 0.875, 0.1304], ["Ge", 0.0029, 0.0018, 0.0836], ["Ge", 0.2439, 0.2546, 0.0888], ["Ge", 0.0114, 0.493, 0.0914], ["Ge", 0.2563, 0.7467, 0.0844], ["Ge", 0.4945, 0.0015, 0.0903], ["Ge", 0.7549, 0.2486, 0.087], ["Ge", 0.5031, 0.5069, 0.0826], ["Ge", 0.752, 0.748, 0.0871], ["Ge", 0.1401, 0.3886, 0.0433], ["Ge", 0.3693, 0.1297, 0.0503], ["Ge", 0.139, 0.8788, 0.0409], ["Ge", 0.3809, 0.6299, 0.0325], ["Ge", 0.6423, 0.3826, 0.0429], ["Ge", 0.8837, 0.135, 0.038], ["Ge", 0.6156, 0.8738, 0.0486], ["Ge", 0.8927, 0.6187, 0.0511], ["Ge", 0.9783, 0.3095, 0.0023], ["Ge", 0.2757, 0.0022, 0.9984], ["Ge", 0.0526, 0.7049, 0.0096], ["Ge", 0.2995, 0.4558, 0.99], ["Ge", 0.5043, 0.2481, 0.0107], ["Ge", 0.7109, 0.0313, 0.0101], ["Ge", 0.4872, 0.7936, 0.9921], ["Ge", 0.8079, 0.4768, 0.0021], ["Si", 0.2881, 0.6312, 0.6712], ["Si", 0.6622, 0.3558, 0.5039], ["N", 0.9743, 0.7451, 0.7107], ["N", 0.6547, 0.4962, 0.7314], ["N", 0.8946, 0.2617, 0.8349], ["N", 0.0193, 0.6724, 0.6228], ["N", 0.3953, 0.3246, 0.975], ["Si", 0.6178, 0.0025, 0.5315], ["Si", 0.6076, 0.221, 0.6721], ["Si", 0.2788, 0.8209, 0.7907], ["Si", 0.9164, 0.6412, 0.8017], ["N", 0.3039, 0.6686, 0.7836], ["N", 0.591, 0.1243, 0.9866], ["Si", 0.0081, 0.6422, 0.6749], ["N", 0.0868, 0.5505, 0.5413], ["Si", 0.6279, 0.0605, 0.6229], ["N", 0.3372, 0.9407, 0.6877], ["Si", 0.0246, 0.5206, 0.8734], ["Si", 0.9313, 0.7719, 0.8796], ["N", 0.5292, 0.7907, 0.8613], ["Si", 0.4136, 0.3707, 0.64], ["N", 0.0975, 0.0816, 0.7489], ["Si", 0.2786, 0.2729, 0.8391], ["Si", 0.4316, 0.768, 0.6061], ["N", 0.9344, 0.2198, 0.7135], ["N", 0.5368, 0.0162, 0.4917], ["Si", 0.2062, 0.8496, 0.8815], ["N", 0.1503, 0.8003, 0.56], ["N", 0.5209, 0.8809, 0.7197], ["N", 0.9654, 0.6352, 0.9012], ["N", 0.3732, 0.3872, 0.833], ["Si", 0.1832, 0.6478, 0.8162], ["N", 0.6763, 0.4733, 0.6249], ["Si", 0.0032, 0.0031, 0.8612], ["Si", 0.8875, 0.3872, 0.8084], ["Si", 0.6293, 0.6039, 0.6001], ["Si", 0.2047, 0.404, 0.6434], ["Si", 0.0573, 0.9479, 0.772], ["Si", 0.037, 0.5469, 0.592], ["Si", 0.0484, 0.0614, 0.6191], ["N", 0.9058, 0.8895, 0.4714], ["N", 0.5445, 0.0838, 0.6669], ["N", 0.6878, 0.2254, 0.7147], ["Si", 0.5128, 0.0384, 0.9522], ["Si", 0.1015, 0.7188, 0.7376], ["N", 0.4238, 0.4829, 0.7493], ["Si", 0.484, 0.467, 0.8649], ["Si", 0.8056, 0.5446, 0.6378], ["Si", 0.534, 0.8826, 0.8228], ["N", 0.3906, 0.6836, 0.7043], ["N", 0.2899, 0.2817, 0.6306], ["N", 0.5104, 0.3364, 0.6789], ["Si", 0.4297, 0.8156, 0.6846], ["Si", 0.6429, 0.5765, 0.7794], ["N", 0.4902, 0.0928, 0.7503], ["N", 0.0406, 0.875, 0.8881], ["N", 0.5557, 0.0348, 0.5774], ["N", 0.8469, 0.3854, 0.7599], ["N", 0.4821, 0.6292, 0.5973], ["N", 0.7462, 0.9136, 0.9735], ["N", 0.52, 0.3711, 0.9006], ["N", 0.6305, 0.609, 0.5469], ["Si", 0.8038, 0.5135, 0.7303], ["N", 0.912, 0.8995, 0.7669], ["Si", 0.7369, 0.5942, 0.5094], ["Si", 0.6706, 0.8545, 0.93], ["N", 0.9306, 0.51, 0.8317], ["Si", 0.4044, 0.0116, 0.5728], ["N", 0.7549, 0.9572, 0.5386], ["Si", 0.9183, 0.2752, 0.4905], ["N", 0.2769, 0.977, 0.8811], ["N", 0.2855, 0.7435, 0.9123], ["N", 0.7847, 0.5577, 0.9574], ["N", 0.9041, 0.4768, 0.6033], ["N", 0.7653, 0.2623, 0.4803], ["N", 0.0909, 0.3987, 0.6755], ["Si", 0.451, 0.7307, 0.8983], ["Si", 0.4672, 0.0132, 0.7055], ["N", 0.9685, 0.0187, 0.9677], ["N", 0.3102, 0.0259, 0.6133], ["Si", 0.4248, 0.2912, 0.5515], ["N", 0.2028, 0.7882, 0.8344], ["Si", 0.6298, 0.8152, 0.7446], ["Si", 0.0226, 0.2557, 0.8622], ["Si", 0.0046, 0.5284, 0.4998], ["N", 0.7465, 0.1619, 0.7825], ["Si", 0.2519, 0.9159, 0.6432], ["N", 0.6, 0.98, 0.9149], ["N", 0.2699, 0.257, 0.8973], ["N", 0.7326, 0.6834, 0.6282], ["N", 0.12, 0.1492, 0.5822], ["N", 0.0893, 0.0112, 0.8188], ["N", 0.3611, 0.1565, 0.5567], ["Si", 0.2679, 0.5922, 0.9006], ["N", 0.7146, 0.3613, 0.5539], ["N", 0.4177, 0.9407, 0.9779], ["N", 0.0605, 0.6412, 0.7828], ["N", 0.4523, 0.5517, 0.492], ["N", 0.03, 0.1277, 0.8913], ["N", 0.5683, 0.5003, 0.8199], ["Si", 0.2313, 0.5108, 0.5548], ["N", 0.5142, 0.318, 0.5087], ["N", 0.5208, 0.036, 0.8343], ["Si", 0.8797, 0.8611, 0.7156], ["N", 0.556, 0.6918, 0.7655], ["N", 0.3195, 0.6324, 0.5471], ["Si", 0.7857, 0.1474, 0.8341], ["N", 0.1661, 0.4774, 0.6015], ["N", 0.0755, 0.1423, 0.6625], ["Si", 0.0624, 0.1102, 0.9443], ["N", 0.912, 0.836, 0.5686], ["N", 0.9446, 0.7614, 0.9738], ["N", 0.1525, 0.6346, 0.6961], ["N", 0.315, 0.3933, 0.5366], ["N", 0.7695, 0.7338, 0.494], ["N", 0.6894, 0.1775, 0.8701], ["N", 0.2243, 0.4795, 0.9387], ["N", 0.415, 0.5834, 0.8885], ["N", 0.7322, 0.9459, 0.6261], ["Si", 0.8291, 0.9549, 0.5854], ["N", 0.8769, 0.5443, 0.6847], ["Si", 0.6093, 0.1833, 0.7583], ["Si", 0.8573, 0.4123, 0.5583], ["N", 0.5401, 0.3103, 0.7677], ["N", 0.9418, 0.2975, 0.5427], ["N", 0.0421, 0.3804, 0.8918], ["Si", 0.9974, 0.1587, 0.5514], ["N", 0.0719, 0.6078, 0.46], ["N", 0.923, 0.9785, 0.6905], ["Si", 0.891, 0.8971, 0.9584], ["Si", 0.5363, 0.4053, 0.7246], ["Si", 0.4732, 0.6048, 0.5423], ["Si", 0.2755, 0.7773, 0.5368], ["Si", 0.1536, 0.1321, 0.7957], ["N", 0.444, 0.1359, 0.9186], ["Si", 0.4191, 0.0558, 0.7959], ["N", 0.922, 0.0726, 0.589], ["N", 0.5529, 0.7565, 0.9416], ["N", 0.3269, 0.4882, 0.6578], ["N", 0.6801, 0.4927, 0.4754], ["Si", 0.8183, 0.8904, 0.808], ["N", 0.7964, 0.6128, 0.7718], ["N", 0.988, 0.1343, 0.4957], ["Si", 0.1541, 0.3479, 0.9247], ["N", 0.7356, 0.8148, 0.7047], ["N", 0.1302, 0.2622, 0.8246], ["N", 0.099, 0.9188, 0.6294], ["N", 0.3969, 0.856, 0.5626], ["N", 0.211, 0.0737, 0.9537], ["Si", 0.0478, 0.8055, 0.5943], ["N", 0.1672, 0.5643, 0.8603], ["Si", 0.293, 0.0912, 0.9094], ["N", 0.9885, 0.3979, 0.47], ["Si", 0.8698, 0.6639, 0.9413], ["Si", 0.3962, 0.4129, 0.4921], ["N", 0.8662, 0.5301, 0.5241], ["N", 0.6776, 0.213, 0.6256], ["N", 0.274, 0.8046, 0.4859], ["N", 0.1626, 0.8473, 0.7562], ["N", 0.856, 0.0053, 0.8423], ["Si", 0.0069, 0.085, 0.7059], ["N", 0.305, 0.1506, 0.8069], ["N", 0.8138, 0.8011, 0.9148], ["N", 0.0776, 0.2595, 0.9601], ["Si", 0.6851, 0.8147, 0.6516], ["Si", 0.6441, 0.3426, 0.5994], ["Si", 0.5811, 0.0872, 0.8777], ["N", 0.3991, 0.905, 0.7935], ["N", 0.3339, 0.3855, 0.4477], ["Si", 0.8467, 0.8467, 0.5189], ["Si", 0.8133, 0.2426, 0.7418], ["N", 0.8767, 0.7602, 0.8318], ["N", 0.6717, 0.8778, 0.7922], ["N", 0.5308, 0.8185, 0.6434], ["Si", 0.0236, 0.276, 0.6775], ["N", 0.3066, 0.7649, 0.6383], ["Si", 0.2624, 0.1651, 0.5973], ["Si", 0.4215, 0.2912, 0.9228], ["N", 0.4928, 0.3493, 0.5948], ["Si", 0.4649, 0.4113, 0.7933], ["Si", 0.4177, 0.6322, 0.7514]]}, "structure_after_r2scan": {"lattice_angstrom": [[11.361, 0.0, 0.0], [0.0, 11.361, 0.0], [0.0, 0.0, 32.682]], "sites_fractional": [["Ge", 0.9668, 0.0157, 0.4523], ["Ge", 0.2981, 0.2761, 0.4176], ["Ge", 0.0121, 0.4823, 0.4211], ["Ge", 0.1812, 0.7156, 0.4486], ["Ge", 0.5606, 0.0389, 0.437], ["Ge", 0.7037, 0.2099, 0.4274], ["Ge", 0.5182, 0.5154, 0.4411], ["Ge", 0.798, 0.7727, 0.4382], ["Ge", 0.1395, 0.3671, 0.3806], ["Ge", 0.3932, 0.1026, 0.3927], ["Ge", 0.1116, 0.8806, 0.3996], ["Ge", 0.3668, 0.6376, 0.3974], ["Ge", 0.6198, 0.3751, 0.3879], ["Ge", 0.8722, 0.1224, 0.3917], ["Ge", 0.6401, 0.8746, 0.3959], ["Ge", 0.8754, 0.6198, 0.3895], ["Ge", 0.9969, 0.2442, 0.3465], ["Ge", 0.2459, 0.9922, 0.351], ["Ge", 0.0006, 0.7539, 0.349], ["Ge", 0.263, 0.5115, 0.3461], ["Ge", 0.4949, 0.2494, 0.3468], ["Ge", 0.7518, 0.9958, 0.3474], ["Ge", 0.5017, 0.7537, 0.351], ["Ge", 0.7465, 0.5002, 0.3467], ["Ge", 0.125, 0.125, 0.3042], ["Ge", 0.375, 0.375, 0.3042], ["Ge", 0.125, 0.625, 0.3042], ["Ge", 0.375, 0.875, 0.3042], ["Ge", 0.625, 0.125, 0.3042], ["Ge", 0.875, 0.375, 0.3042], ["Ge", 0.625, 0.625, 0.3042], ["Ge", 0.875, 0.875, 0.3042], ["Ge", 0.0, 0.0, 0.2607], ["Ge", 0.25, 0.25, 0.2607], ["Ge", 0.0, 0.5, 0.2607], ["Ge", 0.25, 0.75, 0.2607], ["Ge", 0.5, 0.0, 0.2607], ["Ge", 0.75, 0.25, 0.2607], ["Ge", 0.5, 0.5, 0.2607], ["Ge", 0.75, 0.75, 0.2607], ["Ge", 0.125, 0.375, 0.2173], ["Ge", 0.375, 0.125, 0.2173], ["Ge", 0.125, 0.875, 0.2173], ["Ge", 0.375, 0.625, 0.2173], ["Ge", 0.625, 0.375, 0.2173], ["Ge", 0.875, 0.125, 0.2173], ["Ge", 0.625, 0.875, 0.2173], ["Ge", 0.875, 0.625, 0.2173], ["Ge", 0.0, 0.25, 0.1738], ["Ge", 0.25, 0.0, 0.1738], ["Ge", 0.0, 0.75, 0.1738], ["Ge", 0.25, 0.5, 0.1738], ["Ge", 0.5, 0.25, 0.1738], ["Ge", 0.75, 0.0, 0.1738], ["Ge", 0.5, 0.75, 0.1738], ["Ge", 0.75, 0.5, 0.1738], ["Ge", 0.125, 0.125, 0.1304], ["Ge", 0.375, 0.375, 0.1304], ["Ge", 0.125, 0.625, 0.1304], ["Ge", 0.375, 0.875, 0.1304], ["Ge", 0.625, 0.125, 0.1304], ["Ge", 0.875, 0.375, 0.1304], ["Ge", 0.625, 0.625, 0.1304], ["Ge", 0.875, 0.875, 0.1304], ["Ge", 0.9973, 0.0047, 0.0839], ["Ge", 0.2435, 0.2542, 0.0884], ["Ge", 0.0113, 0.4938, 0.0907], ["Ge", 0.2549, 0.7445, 0.0841], ["Ge", 0.4929, 0.0003, 0.0895], ["Ge", 0.7527, 0.249, 0.0865], ["Ge", 0.5023, 0.5057, 0.0823], ["Ge", 0.7473, 0.7508, 0.0873], ["Ge", 0.1317, 0.3799, 0.0419], ["Ge", 0.3643, 0.1262, 0.0488], ["Ge", 0.1375, 0.8832, 0.0421], ["Ge", 0.3774, 0.6251, 0.0315], ["Ge", 0.6362, 0.3785, 0.0414], ["Ge", 0.8736, 0.1322, 0.0372], ["Ge", 0.6105, 0.8725, 0.0466], ["Ge", 0.8699, 0.6011, 0.0519], ["Ge", 0.9697, 0.302, 0.0013], ["Ge", 0.2687, 0.0017, 0.9963], ["Ge", 0.998, 0.7387, 0.0191], ["Ge", 0.2895, 0.4487, 0.9881], ["Ge", 0.4975, 0.2435, 0.0082], ["Ge", 0.7025, 0.0273, 0.0068], ["Ge", 0.4799, 0.7897, 0.9908], ["Ge", 0.7991, 0.465, 0.9983], ["Si", 0.272, 0.626, 0.6695], ["Si", 0.6456, 0.3488, 0.5024], ["N", 0.9578, 0.7362, 0.7091], ["N", 0.6398, 0.4893, 0.7285], ["N", 0.88, 0.254, 0.8327], ["N", 0.0063, 0.666, 0.6211], ["N", 0.3872, 0.3194, 0.972], ["Si", 0.6024, 0.9963, 0.5295], ["Si", 0.5899, 0.2147, 0.6701], ["Si", 0.2625, 0.8151, 0.7886], ["Si", 0.9017, 0.6326, 0.7997], ["N", 0.2873, 0.663, 0.7807], ["N", 0.5823, 0.1201, 0.9829], ["Si", 0.9925, 0.6326, 0.6736], ["N", 0.0676, 0.5521, 0.5392], ["Si", 0.611, 0.0544, 0.6211], ["N", 0.3219, 0.9357, 0.6858], ["Si", 0.0118, 0.5134, 0.8712], ["Si", 0.918, 0.7651, 0.8766], ["N", 0.5126, 0.7837, 0.8588], ["Si", 0.3961, 0.3659, 0.638], ["N", 0.0837, 0.0766, 0.7464], ["Si", 0.2631, 0.2671, 0.8372], ["Si", 0.4157, 0.764, 0.6051], ["N", 0.9162, 0.209, 0.7103], ["N", 0.5247, 0.0134, 0.489], ["Si", 0.1924, 0.8445, 0.8793], ["N", 0.1322, 0.8069, 0.5573], ["N", 0.5061, 0.8761, 0.7178], ["N", 0.9522, 0.6289, 0.8983], ["N", 0.3575, 0.3817, 0.8305], ["Si", 0.1685, 0.6409, 0.8143], ["N", 0.6588, 0.469, 0.6224], ["Si", 0.9881, 0.9977, 0.8593], ["Si", 0.8735, 0.3794, 0.8062], ["Si", 0.614, 0.6001, 0.5978], ["Si", 0.1865, 0.3977, 0.6403], ["Si", 0.0421, 0.943, 0.7698], ["Si", 0.0192, 0.5406, 0.5902], ["Si", 0.0314, 0.0566, 0.6167], ["N", 0.892, 0.8818, 0.4695], ["N", 0.5265, 0.0777, 0.6646], ["N", 0.6717, 0.2171, 0.7125], ["Si", 0.5024, 0.032, 0.9501], ["Si", 0.0861, 0.7116, 0.7362], ["N", 0.4085, 0.478, 0.7465], ["Si", 0.4695, 0.4603, 0.8619], ["Si", 0.7877, 0.5399, 0.6359], ["Si", 0.5181, 0.8773, 0.8208], ["N", 0.3763, 0.6775, 0.7016], ["N", 0.2731, 0.2762, 0.6283], ["N", 0.4938, 0.3312, 0.6763], ["Si", 0.4155, 0.8106, 0.6831], ["Si", 0.6276, 0.5697, 0.7769], ["N", 0.4733, 0.087, 0.7485], ["N", 0.026, 0.869, 0.8856], ["N", 0.5394, 0.0269, 0.5751], ["N", 0.8341, 0.3771, 0.7572], ["N", 0.4671, 0.6276, 0.5947], ["N", 0.7372, 0.9105, 0.9693], ["N", 0.5079, 0.3605, 0.8963], ["N", 0.6153, 0.6037, 0.5444], ["Si", 0.7886, 0.505, 0.7284], ["N", 0.895, 0.8991, 0.7638], ["Si", 0.7171, 0.5849, 0.5061], ["Si", 0.6588, 0.848, 0.9277], ["N", 0.9173, 0.5022, 0.8293], ["Si", 0.3878, 0.0067, 0.5713], ["N", 0.7389, 0.9485, 0.5359], ["Si", 0.9049, 0.2712, 0.4887], ["N", 0.2619, 0.9724, 0.8776], ["N", 0.2735, 0.7369, 0.909], ["N", 0.7718, 0.5516, 0.955], ["N", 0.8849, 0.4748, 0.6002], ["N", 0.7523, 0.2577, 0.4788], ["N", 0.0697, 0.3949, 0.6712], ["Si", 0.4383, 0.724, 0.8969], ["Si", 0.4509, 0.0082, 0.7042], ["N", 0.9587, 0.0119, 0.9643], ["N", 0.2915, 0.0185, 0.611], ["Si", 0.4054, 0.2867, 0.5494], ["N", 0.1869, 0.7816, 0.8322], ["Si", 0.6145, 0.8096, 0.7428], ["Si", 0.0077, 0.2498, 0.8605], ["Si", 0.9884, 0.5231, 0.4975], ["N", 0.7298, 0.1561, 0.7807], ["Si", 0.2363, 0.9097, 0.6423], ["N", 0.5875, 0.9725, 0.912], ["N", 0.2576, 0.251, 0.895], ["N", 0.7165, 0.6791, 0.6262], ["N", 0.1042, 0.1426, 0.5796], ["N", 0.0718, 0.0071, 0.8163], ["N", 0.3448, 0.1507, 0.5551], ["Si", 0.2547, 0.5853, 0.8987], ["N", 0.6977, 0.355, 0.552], ["N", 0.4073, 0.935, 0.9753], ["N", 0.0457, 0.6334, 0.7807], ["N", 0.4344, 0.5579, 0.4905], ["N", 0.0165, 0.1218, 0.8892], ["N", 0.5522, 0.4937, 0.817], ["Si", 0.212, 0.5063, 0.5519], ["N", 0.4966, 0.3151, 0.5074], ["N", 0.5063, 0.0309, 0.832], ["Si", 0.8653, 0.8529, 0.7135], ["N", 0.5414, 0.6847, 0.7622], ["N", 0.3011, 0.6274, 0.5457], ["Si", 0.7706, 0.1411, 0.8323], ["N", 0.1462, 0.465, 0.5972], ["N", 0.0608, 0.1373, 0.6599], ["Si", 0.0512, 0.1051, 0.942], ["N", 0.8956, 0.8279, 0.5661], ["N", 0.9355, 0.7571, 0.9702], ["N", 0.137, 0.6292, 0.6941], ["N", 0.2939, 0.3882, 0.5316], ["N", 0.755, 0.7244, 0.4904], ["N", 0.6743, 0.1716, 0.8687], ["N", 0.212, 0.4739, 0.9366], ["N", 0.4027, 0.5758, 0.8866], ["N", 0.716, 0.9399, 0.6235], ["Si", 0.8126, 0.9475, 0.5831], ["N", 0.8606, 0.5373, 0.6824], ["Si", 0.5925, 0.1772, 0.7566], ["Si", 0.8395, 0.4073, 0.556], ["N", 0.5219, 0.304, 0.7646], ["N", 0.9273, 0.2933, 0.5406], ["N", 0.0287, 0.374, 0.8899], ["Si", 0.9815, 0.1537, 0.5495], ["N", 0.0636, 0.5995, 0.4578], ["N", 0.9179, 0.9654, 0.6861], ["Si", 0.8804, 0.8932, 0.9539], ["Si", 0.5204, 0.3997, 0.7223], ["Si", 0.458, 0.6044, 0.5408], ["Si", 0.2599, 0.7726, 0.5362], ["Si", 0.1384, 0.1272, 0.7939], ["N", 0.4333, 0.1286, 0.9152], ["Si", 0.4028, 0.0496, 0.7943], ["N", 0.9059, 0.0655, 0.586], ["N", 0.5409, 0.7508, 0.9395], ["N", 0.3077, 0.4838, 0.654], ["N", 0.6569, 0.4818, 0.4725], ["Si", 0.8031, 0.885, 0.8058], ["N", 0.7816, 0.6044, 0.7695], ["N", 0.9724, 0.1292, 0.494], ["Si", 0.1409, 0.3422, 0.9231], ["N", 0.7203, 0.8122, 0.7023], ["N", 0.1147, 0.2571, 0.8225], ["N", 0.0821, 0.9123, 0.6268], ["N", 0.3793, 0.8507, 0.5607], ["N", 0.2005, 0.0681, 0.9513], ["Si", 0.0296, 0.7982, 0.5927], ["N", 0.1548, 0.5564, 0.858], ["Si", 0.281, 0.0841, 0.9071], ["N", 0.9778, 0.3918, 0.4674], ["Si", 0.8573, 0.6567, 0.9387], ["Si", 0.3856, 0.4161, 0.4913], ["N", 0.8475, 0.5198, 0.5194], ["N", 0.6581, 0.2074, 0.6229], ["N", 0.2565, 0.7973, 0.485], ["N", 0.1465, 0.842, 0.7537], ["N", 0.8403, 0.9993, 0.8402], ["Si", 0.9949, 0.077, 0.7035], ["N", 0.2894, 0.1456, 0.8046], ["N", 0.8013, 0.7925, 0.9119], ["N", 0.0661, 0.2534, 0.9581], ["Si", 0.669, 0.8101, 0.6497], ["Si", 0.6252, 0.3383, 0.5974], ["Si", 0.564, 0.0816, 0.8762], ["N", 0.383, 0.899, 0.7914], ["N", 0.3697, 0.3996, 0.44], ["Si", 0.8293, 0.8374, 0.5167], ["Si", 0.7967, 0.2347, 0.7399], ["N", 0.8637, 0.7546, 0.8286], ["N", 0.6566, 0.8715, 0.7901], ["N", 0.5151, 0.8147, 0.6413], ["Si", 0.0094, 0.2695, 0.6766], ["N", 0.2892, 0.7599, 0.6362], ["Si", 0.2457, 0.1585, 0.5958], ["Si", 0.4084, 0.284, 0.9203], ["N", 0.4735, 0.3474, 0.5921], ["Si", 0.4479, 0.4053, 0.7905], ["Si", 0.4021, 0.6272, 0.7492]]}, "definitions": "The barrier for holes is the channel's valence edge less the insulator's, and that for electrons is the insulator's conduction edge less the channel's. By our own rule, the glass's valence edge passes over one filled level for every 20 anions, which in oxides usually puts it 0.2 to 0.7 eV under the highest, and with nitrogen can put it further. Its conduction edge passes over up to as many empty levels that are spread over fewer than ten atoms.", "notes_on_the_results": {"why_null": "Most of this design's stacks have no gap, so charge can cross their interfaces and pin the line-up. The mean barriers are left null, as are those of each stack with no gap."}, "run_times": ["r²SCAN and HSE06 on the channel's crystal in our DFT code (8 atoms): 44 s on 16 vCPUs (Intel Xeon).", "melt, quench and vibrations of the glass with PET-MAD, 6 runs (133 atoms): 1,193 to 2,616 s each on 4 vCPUs (AMD EPYC, Intel Xeon).", "r²SCAN relaxation of the glass in our DFT code, 4 runs (133 atoms): 79 to 290 s each on 16 vCPUs (AMD EPYC, Intel Xeon).", "levels of the glass in our DFT code, once with HSE06 and twice with dielectric-dependent PBE0, 4 runs (133 atoms): 159 to 554 s each on 16 vCPUs (AMD EPYC).", "r²SCAN relaxation of the glass in our DFT code, with no result, 2 runs: 426 to 489 s each on 16 vCPUs (AMD EPYC, Intel Xeon).", "melt and quench of the insulator on the channel with PET-MAD, 10 runs (269 atoms): 846 to 1,929 s each on 16 vCPUs (AMD EPYC, Intel Xeon).", "r²SCAN relaxation of the stack in our DFT code, 10 runs (269 atoms): 257 to 773 s each on 16 vCPUs (AMD EPYC, Intel Xeon)."]}